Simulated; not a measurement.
{"formula": "BSeF", "space_group": "R3m", "property": "relaxed structure and formation energy", "method": {"name": "r²SCAN+rVV10", "program": "dft", "known_error": "On layered crystals in our tests, it missed measured formation enthalpies by 0.08 eV per atom and volumes by 1.9% on average; but in 131 F-rich crystals, r²SCAN+rVV10, mostly without a U, made every volume smaller than the measured one, by 6% on average. Its competing phases and elements may have used any of our builds. Put on one zero, their energies agreed within 0.13 meV per atom in nine of ten, but about one magnetic run in fifty ended in another state."}, "notes": ["A learned potential took the relaxation's first steps, and DFT finished it. No distortion of lower symmetry was looked for, except any that an order of spins or orbitals brings, so the crystal may be unstable against one.", "The hull is built from a list of measured and predicted phases of these elements, in the same method. Most of those were relaxed by a learned potential and then loosely by DFT, which in a few left the potential's cell as it was.", "Our list of phases has no other structure of this formula, so none was compared.", "The gap in r²SCAN+rVV10 is typically 20 to 30% too narrow, by our tests."], "structure": {"cell": {"a": 3.276, "c": 15.352}, "sites": [["B", "3a", 0, 0, 0], ["Se", "3a", 0, 0, 0.3932], ["F", "3a", 0, 0, 0.9127]], "relaxed_in": "r²SCAN+rVV10", "before_relaxation": {"source": "a calculated one from the Alexandria database", "space_group": "R3m", "cell": {"a": 3.306, "c": 16.648}, "sites": [["B", "3a", 0, 0, 0], ["Se", "3a", 0, 0, 0.3891], ["F", "3a", 0, 0, 0.9187]]}}, "values": {"formation_energy_eV_per_atom": -1.419, "energy_above_hull_meV_per_atom": 30, "cohesive_energy_eV_per_atom": 4.72, "band_gap_eV": 3.45, "gap_is_direct": false, "least_direct_gap_eV": 4.43, "density_g_per_cm3": 3.8, "volume_Å3_per_atom": 15.85, "magnetic_order": "none", "dimensions_of_bonding": 2, "is_polar": true, "nearest_neighbours_Å": {"B–F": 1.34, "B–Se": 2.1}, "neighbours": {"B": "1 F at 1.34 Å and 3 Se at 2.10 Å", "Se": "3 B at 2.10 Å", "F": "1 B at 1.34 Å"}, "lowest_mixture_of_other_formulas": [{"formula": "BF3", "space_group": "P2_1/c", "share_of_atoms": 0.444, "formation_energy_eV_per_atom": -3.015, "structure_is_from": "the Materials Project"}, {"formula": "BSe2", "space_group": "P2_1/c", "share_of_atoms": 0.333, "formation_energy_eV_per_atom": -0.17, "structure_is_from": "the Materials Project"}, {"formula": "BSe", "space_group": "C2/m", "share_of_atoms": 0.222, "formation_energy_eV_per_atom": -0.238, "structure_is_from": "our own calculations"}], "energy_above_that_mixture_meV_per_atom": 30}, "notes_on_the_results": {"notes": ["Through its 3 Se and 1 F, B shares corners with 6 B (B–Se–B 102°).", "The strongest bonds, judged by their lengths, form layers, and the shortest contact between those is Se–F at 3.43 Å.", "The formation energy is relative to α-rhombohedral B, trigonal Se and F₂ molecules.", "No moments survive from a start with parallel spins.", "The band gap is indirect, from Γ to the zone-boundary point k = (0, 0.5, 1). The least direct gap lies at Γ. Here k is in the reciprocal axes of the conventional cell."]}, "run_times": {"relaxation_and_ground_state": ["The learned potential PET-MAD, first guess at the structure, which DFT may not use (3 atoms): 9 s on 4 vCPUs (Intel Xeon).", "r²SCAN+rVV10 single point (3 atoms, 196 k-points, spin-polarised): 6 s on 4 vCPUs (AMD EPYC).", "r²SCAN+rVV10 relaxation, 2 runs (3 atoms): 10 s (196 k-points, 8 steps) and 12 s (864 k-points, 5 steps) on 4 vCPUs (AMD EPYC).", "r²SCAN+rVV10 single point with band energies, 2 runs (3 atoms, 196 k-points): 5 s (bands at 39 k-points) and 7 s (bands at 150 k-points) on 4 vCPUs (AMD EPYC).", "Together these used 3.3 vCPU-minutes."]}}